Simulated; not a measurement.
{"formula": "Hf2TaMn9", "space_group": "R-3m", "property": "relaxed structure and formation energy", "method": {"name": "r²SCAN", "program": "dft", "known_error": "On magnetic metals in our tests, it missed measured formation enthalpies by 0.08 eV per atom and volumes by 2% on average. Its competing phases and elements may have used any of our builds. Put on one zero, their energies agreed within 0.13 meV per atom in nine of ten, but about one magnetic run in fifty ended in another state."}, "notes": ["A learned potential took the relaxation's first steps, and DFT finished it. No distortion of lower symmetry was looked for, except any that an order of spins or orbitals brings, so the crystal may be unstable against one.", "The values with spin–orbit coupling rest on a further run, with no atom moved and the spins started along c. All the others leave it out.", "The hull is built from a list of measured and predicted phases of these elements, in the same method. Most of those were relaxed by a learned potential and then loosely by DFT, which in a few left the potential's cell as it was.", "In our tests the cohesive energies of 22 transition metals missed by 0.4 eV per atom on average, and a compound carries its elements' errors in proportion.", "The states at the Fermi level are averaged over about 0.1 eV.", "A label such as Mn1 counts that element's sites, in the structure's order.", "The formation energy is relative to hcp Hf, bcc Ta and antiferromagnetic δ-Mn (lower in r²SCAN than its usual form).", "Our list of phases has no other structure of this formula, so none was compared.", "A non-collinear magnetic order, of which none was calculated, may be lower.", "r²SCAN can give a metal moments that are too large, or that the real one lacks, and can choose the wrong order.", "r²SCAN's large moments on Mn made several metals' volumes over 5% too large in our tests."], "caution": "Some of these results are doubtful; see the notes after them.", "structure": {"cell": {"a": 5.086, "c": 24.132}, "sites": [["Hf", "6c", 0, 0, 0.1386], ["Ta", "3a", 0, 0, 0], ["Mn", "3b", 0, 0, 0.5], ["Mn", "6c", 0, 0, 0.336], ["Mn", "18h", 0.1621, 0.8379, 0.2494]], "relaxed_in": "r²SCAN", "before_relaxation": {"source": "a calculated one from the Alexandria database", "space_group": "R-3m", "cell": {"a": 4.791, "c": 23.934}, "sites": [["Hf", "6c", 0, 0, 0.141], ["Ta", "3a", 0, 0, 0], ["Mn", "3b", 0, 0, 0.5], ["Mn", "6c", 0, 0, 0.3376], ["Mn", "18h", 0.1611, 0.8389, 0.2512]]}}, "values": {"formation_energy_eV_per_atom": 0.019, "energy_above_hull_meV_per_atom": 136, "cohesive_energy_eV_per_atom": 4.13, "band_gap_eV": 0.0, "states_at_fermi_level_per_eV_per_atom": 0.71, "unenhanced_sommerfeld_coefficient_mJ_per_K2_per_mol_of_atoms": 1.67, "density_g_per_cm3": 9.51, "volume_Å3_per_atom": 15.02, "magnetic_order": "antiferromagnetic", "kind_of_order_is_decided_in_this_method": true, "net_moment_μB_per_formula_unit": 0.0, "formation_energy_with_spin_orbit_eV_per_atom": 0.017, "band_gap_with_spin_orbit_eV": 0.0, "states_at_fermi_level_with_spin_orbit_per_eV_per_atom": 0.71, "dimensions_of_bonding": 3, "is_polar": false, "nearest_neighbours_Å": {"Mn–Mn": 2.47, "Hf–Mn": 2.87, "Ta–Mn": 2.94}, "neighbours": {"Hf": "12 Mn (6 at 2.87, 3 at 3.01 and 3 at 3.03 Å), 3 Hf at 3.23 Å and 1 Ta at 3.35 Å", "Ta": "18 Mn (6 at 2.94 and 12 at 3.25 Å) and 2 Hf at 3.35 Å", "Mn1": "6 Mn at 2.50 Å and 6 Hf at 3.01 Å [icosahedron]", "Mn2": "9 Mn (3 at 2.48, 3 at 2.53 and 3 at 2.94 Å) and 3 Ta at 2.94 Å", "Mn3": "7 Mn at 2.47 to 2.61 Å, 3 Hf (2 at 2.87 and 1 at 3.03 Å) and 2 Ta at 3.25 Å [icosahedron]"}, "lowest_mixture_of_other_formulas": [{"formula": "HfMn2", "space_group": "P6_3/mmc", "share_of_atoms": 0.5, "formation_energy_eV_per_atom": -0.192, "structure_is_from": "the Materials Project"}, {"formula": "Mn", "share_of_atoms": 0.333}, {"formula": "TaMn", "space_group": "Pm-3m", "share_of_atoms": 0.167, "formation_energy_eV_per_atom": -0.131, "structure_is_by_analogy": true}], "energy_above_that_mixture_meV_per_atom": 136}, "notes_on_the_results": {"notes": ["In its magnetic order, a distortion strains the crystal by up to 1.9% and shifts atoms by up to 0.08 Å, which is averaged out in the structure that is given."]}, "run_times": {"relaxation_and_ground_state": ["The learned potential PET-OMat, first guess at the structure, which DFT may not use (12 atoms): 9 s on 4 vCPUs (AMD EPYC).", "r²SCAN single point, 22 runs (12 atoms): from 22 s (64 k-points, spin-polarised) to 3.0 min (256 k-points, spin-polarised, light settings) on 4 vCPUs (Intel Xeon), summing to 19 min.", "r²SCAN single point, 51 runs (spin-polarised): from 12 s (24 atoms, 128 k-points, light settings) to 3.4 min (24 atoms, 270 k-points) on 16 vCPUs (Intel Xeon), summing to 41 min.", "r²SCAN relaxation, 15 runs (spin-polarised): from 18 s (12 atoms, 256 k-points, 4 steps) to 3.6 min (24 atoms, 128 k-points, 11 steps) on 16 vCPUs (Intel Xeon), summing to 22 min.", "r²SCAN single point, 3 runs (12 atoms, 256 k-points, spin-polarised, light settings): 74 to 88 s each on 4 vCPUs (Intel Xeon), summing to 4.0 min.", "r²SCAN single point (12 atoms, 256 k-points, spin-polarised, light settings): 10 min on 16 vCPUs (Intel Xeon).", "r²SCAN single point with band energies (24 atoms, 270 k-points, bands at 180 k-points, spin-polarised): 3.4 min on 16 vCPUs (Intel Xeon).", "r²SCAN single point with density of states (24 atoms, 64 k-points, 512-point k-mesh for the density of states, spin-polarised): 80 s on 16 vCPUs (Intel Xeon).", "r²SCAN+SOC single point with density of states (24 atoms, 64 k-points, 512-point k-mesh for the density of states): 4.8 min on 16 vCPUs (Intel Xeon).", "Together these used 24 vCPU-hours."]}}